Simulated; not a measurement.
{"formula": "MgTiPtZn", "space_group": "F-43m", "property": "relaxed structure and formation energy", "method": {"name": "r²SCAN", "program": "dft", "known_error": "On alloys and other crystals with few anions or none in our tests, it missed measured formation enthalpies by 0.05 eV per atom and volumes by 1.5% on average. Its competing phases and elements may have used any of our builds. Put on one zero, their energies agreed within 0.13 meV per atom in nine of ten, but about one magnetic run in fifty ended in another state."}, "notes": ["A learned potential took the relaxation's first steps, and DFT finished it. No distortion of lower symmetry was looked for, except any that an order of spins or orbitals brings, so the crystal may be unstable against one.", "The values with spin–orbit coupling rest on a further run, with no atom moved. All the others leave it out.", "The hull is built from a list of measured and predicted phases of these elements, in the same method. Most of those were relaxed by a learned potential and then loosely by DFT, which in a few left the potential's cell as it was.", "In our tests the cohesive energies of 22 transition metals missed by 0.4 eV per atom on average, and a compound carries its elements' errors in proportion.", "The states at the Fermi level are averaged over about 0.1 eV.", "The formation energy is relative to hcp Mg, ω-Ti (lower in r²SCAN than its usual form), fcc Pt and hcp Zn.", "Our list of phases has no other structure of this formula, so none was compared."], "values": {"formation_energy_eV_per_atom": -0.631, "energy_above_hull_meV_per_atom": 27, "cohesive_energy_eV_per_atom": 4.02, "band_gap_eV": 0.0, "states_at_fermi_level_per_eV_per_atom": 0.48, "unenhanced_sommerfeld_coefficient_mJ_per_K2_per_mol_of_atoms": 1.14, "density_g_per_cm3": 8.9, "volume_Å3_per_atom": 15.51, "magnetic_order": "none", "formation_energy_with_spin_orbit_eV_per_atom": -0.625, "band_gap_with_spin_orbit_eV": 0.0, "states_at_fermi_level_with_spin_orbit_per_eV_per_atom": 0.44, "dimensions_of_bonding": 3, "is_polar": false, "nearest_neighbours_Å": {"Mg–Pt": 2.72, "Mg–Zn": 2.72, "Ti–Pt": 2.72}, "neighbours": {"Mg": "4 Pt at 2.72 Å, 4 Zn at 2.72 Å and 6 Ti at 3.14 Å", "Ti": "4 Pt at 2.72 Å, 4 Zn at 2.72 Å and 6 Mg at 3.14 Å", "Pt": "4 Mg at 2.72 Å, 4 Ti at 2.72 Å and 6 Zn at 3.14 Å", "Zn": "4 Mg at 2.72 Å, 4 Ti at 2.72 Å and 6 Pt at 3.14 Å"}, "lowest_mixture_of_other_formulas": [{"formula": "Mg3TiPt2", "space_group": "Fd-3m", "share_of_atoms": 0.5, "formation_energy_eV_per_atom": -0.777, "structure_is_by_analogy": true}, {"formula": "TiZn2", "space_group": "P6_3/mmc", "share_of_atoms": 0.25, "formation_energy_eV_per_atom": -0.29, "structure_is_from": "the Materials Project"}, {"formula": "TiPtZn", "space_group": "Cmcm", "share_of_atoms": 0.25, "formation_energy_eV_per_atom": -0.786, "structure_is_by_analogy": true}], "energy_above_that_mixture_meV_per_atom": 27}, "structure": {"cell": {"a": 6.284}, "sites": [["Mg", "4a", 0, 0, 0], ["Ti", "4b", 0.5, 0.5, 0.5], ["Pt", "4c", 0.25, 0.25, 0.25], ["Zn", "4d", 0.75, 0.75, 0.75]], "relaxed_in": "r²SCAN", "before_relaxation": {"source": "a calculated one from the Open Quantum Materials Database", "space_group": "F-43m", "cell": {"a": 6.318}, "sites": [["Mg", "4a", 0, 0, 0], ["Ti", "4b", 0.5, 0.5, 0.5], ["Pt", "4c", 0.25, 0.25, 0.25], ["Zn", "4d", 0.75, 0.75, 0.75]]}}, "notes_on_the_results": {"notes": ["No lower state came from starting with parallel or opposed spins."]}, "run_times": {"relaxation_and_ground_state": ["The learned potential PET-MAD, first guess at the structure, which DFT may not use (4 atoms): 13 s on 4 vCPUs (AMD EPYC).", "r²SCAN single point, 7 runs: from 5 s (4 atoms, 8×8×8 k-mesh, light settings) to 18 s (8 atoms, 256 k-points, spin-polarised, light settings) on 4 vCPUs (AMD EPYC), summing to 61 s.", "r²SCAN relaxation, 2 runs (4 atoms, 4 steps): 9 s (9×9×9 k-mesh) and 16 s (15×15×15 k-mesh) on 4 vCPUs (AMD EPYC).", "r²SCAN single point with band energies (4 atoms, 9×9×9 k-mesh, bands at 132 k-points): 11 s on 4 vCPUs (AMD EPYC).", "r²SCAN single point with density of states (4 atoms, 13×13×13 k-mesh): 12 s on 4 vCPUs (AMD EPYC).", "r²SCAN+SOC single point with density of states (4 atoms, 13×13×13 k-mesh): 13 s on 16 vCPUs (AMD EPYC).", "Together these used 12 vCPU-minutes."]}}